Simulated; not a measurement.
{"title": "A matched pair for the selective deposition of HfO₂: Hf(NMe₂)₄, with butanal as the inhibitor, on W(110) and on Si₃N₄", "precursor": "Hf(NMe₂)₄ [tetrakis(dimethylamido)hafnium]", "inhibitor": "butanal", "co-reactant": "H₂O [water]", "series": ["Selective deposition: each precursor, after butanal, on two surfaces. The first is bare W(110), and the second is amorphous Si₃N₄ with 4.3 NH₂ and 4.3 NH per nm²", "Selective deposition: Hf(NMe₂)₄ [tetrakis(dimethylamido)hafnium], after each inhibitor, on two surfaces. The first is bare W(110), and the second is amorphous Si₃N₄ with 4.3 NH₂ and 4.3 NH per nm²", "Selective deposition: Hf(NMe₂)₄ [tetrakis(dimethylamido)hafnium], after butanal, on two surfaces. The first is bare W(110), and the second is each member in turn"], "method": "Plane-wave PAW DFT, on periodic slabs. Learned potentials quenched any glass and proposed the poses and paths, and r²SCAN+rVV10 refined the lowest, so it gives the structures, bond lengths and charges. The other functionals' energies are single points on those structures, with hybrids only where the slab has a gap. A lower pose or path may exist, and only a few sorts of first reaction were searched. On a layer those were up to three sorts at what is left of the surface, and one attack on the inhibitor.", "known_errors": "Such calculations failed our test of whether they predict a measured selectivity. A kinetic rule, which we fixed beforehand, turned their energies into a call of growth on one surface, on the other, or with no selectivity. It was right for 22 of 50 published cases (44%), where always saying “no selectivity” is right for 25. Of the 25 selective cases it got 6 and had 3 backwards, and it called 9 of the other 25 selective. Where all the functionals agreed it was right for 19 of 38. On 24 further cases it got 11, as does that same guess. This tests the slabs, the energies and that rule together, and says nothing of any one energy's accuracy. The simpler comparisons of rates that are given here weren't tested themselves, and neither they nor the methods' agreement should be read as a forecast of whether or where a film grows. Each surface is one small, ideal patch, which is taken to stay as it is. A rate is that of the most reactive site that was found, however scarce, so a face with few such sites can seem as reactive as one with many. Steps, grain boundaries, dirt, later reactions, the precursor's decomposition in the gas and the growth of nuclei are left out, so a ratio of first steps' rates isn't a film's selectivity. This method's transition states missed our check against measurements: r²SCAN+rVV10 put 18 of 19, mostly of small molecules on silicon and metals, lower against the gas than experiments do, and was off by 0.38 eV on average (76% of their mean size, or 3.7 decades in a rate at 250 °C), and rev-vdW-DF2 by 0.30 eV (59%). A second check judged r²SCAN+rVV10's mean errors by pass marks that we fixed beforehand. Its measurements are mostly of small molecules, and its desorptions mostly of weakly bound ones, near 200 K. The 55 free-energy barriers to desorption from metals were 22% off, mostly too high, which passes, but is no better than guessing one value for all (rev-vdW-DF2 was 30% off, mostly too low, and misses). Without Au and Ag r²SCAN+rVV10's error is 32%, which would miss. The 31 on bare oxides and graphite were 18% off, which passes (rev-vdW-DF2 was 29% off, and misses). The 20 prefactors of desorption were 1.5 decades off, mostly too high, which only just passes, but is no better than guessing one value for all. The 16 free-energy barriers to a first reaction on metals were 26% off, mostly too low, which misses (rev-vdW-DF2 was 26% off, mostly too low, and misses). The 14 free-energy barriers to a layer's decomposition on metals were 51% off, mostly too high, which misses, and is no better than guessing one value for all (rev-vdW-DF2 was 50% off, and misses). The worst was four times too high, in a perfect layer that left its fragments no free site, and 3 more layers gave no value. The 10 chances that a precursor reacts at a collision were 4.2 decades off, too high in 8, which misses, and is no better than guessing one value for all (rev-vdW-DF2 was 4.0 decades off, too high in 8, and misses). About half of those references are our estimates from the dose that saturates a face, whereas the calculation is for its best site. The 12 chances that H₂ or CH₄ reacts at a collision with a metal were 1.6 decades off, too high in 12, which passes (rev-vdW-DF2 was 1.0 decades off, too high in 10, and passes). The 43 full layers' densities were 27% off, which misses. On metals the outcome was right for 42 of 43 molecules that react on heating, and 18 of 27 that leave whole, which misses. Another 5 of its slowest cases hadn't ended. No rate was checked for a precursor of Mo, Ru or Hf, on a native oxide, or for any precursor on a layer. The Si₃N₄ slab isn't in its lowest form. The values here count from the slab as it was prepared, unless they say otherwise.", "definitions": "Energies are electronic ones, in eV, with no zero-point term. A binding energy, a top and a reaction energy count from the surface and the molecule apart, and are negative where they lie lower. A reaction's top is its highest saddle, or what stands in for one, and its products may lie higher still. Its barrier is that top above the whole molecule's bound state, as it's given. No barrier was searched between that state and the gas or a path's start, so the desorption barrier is taken as the binding's size. A reaction's values are those of the site where its path was followed, and its product may lie lower at another. A table of the fastest reaction's rates takes each method's own fastest at each temperature. But on a layer each reaction's way in from the gas was followed too, and gives the top where it's the harder step. A layer's loss counts from the intact layer, with any co-reactant apart. It's that of one of the better-held molecules, so a weaker one may go sooner, and the last ones later. A method that has no value for it is given r²SCAN+rVV10's in the fates. Those and the uptakes are a freshly dosed layer's, before any co-reactant. A star marks what is bound to the surface, and ·H a molecule or ligand that has taken up a hydrogen.", "rates": {"about": "Rates are by transition-state theory, from each named method's energies on r²SCAN+rVV10's structures, with a value for each temperature. The spread is the range of the methods' logarithms. rev-vdW-DF2 and optB88-vdW are close kin, so their agreement shows little. Gases are ideal, with their translation, rigid rotation, symmetry number and spin. Calculated vibrations are r²SCAN+rVV10's harmonic ones, of the whole molecule and of the surface's light atoms that it engages. A small imaginary one counts as real, and any under 50 cm⁻¹ is raised to that. Estimated vibrations come from a rule of ours, which turns a gas's rigid motions into soft vibrations and is fitted to calculated ones, so their prefactors are only typical ones. On 919 calculated states, most of them outside that fit, it misses the free energy's thermal part by 12% on average (about 13-fold in a rate at 280 °C), and by far more with bulky ligands, so it's shifted to match a like calculated state where there is one. For a bulky precursor that is bonded or reacting on an insulator's layer, that shift instead comes from fits of ours to how tightly its structure is held, made on about 4,000 calculated states. With each face left out in turn, they miss those states' thermal part by 5% on average (about threefold in a rate at 250 °C). They're less sure in the most crowded states, and at a top that is no saddle. On a conductor's layer the same fits are used, and are less sure, since they were made on insulators. They're corrected there by half of their mean miss on the clean face, for that precursor or else for others. Every site is taken to cover 0.2 nm², to match the calculated one, to ignore its neighbours and to trap each molecule that strikes it while it's empty. Desorption follows from that by detailed balance. “At once” marks a constant over kT/h, about 10¹³ s⁻¹, where this theory fails and no spread is given. A reaction's rate is how fast an unreacted site is converted for good, if that were its only reaction. A product can fall back until its by-product leaves, or until a further step uses it up, which is assumed to take a second. Only the time that a site spends unreacted is counted, so a rate can exceed that step's. A layer's group that leaves as a molecule counts as lost only once it's in the gas. An H atom that splits off an arriving molecule on a metal is assumed not to return. The rate includes the wait for a molecule, so it can't exceed the collisions, and methods that all reach that limit may still differ on the barrier. Tunnelling, other conformers and a weakly bound molecule's free gliding are left out, so the spread isn't the whole error. These are single steps on an ideal face, and not rates of growth.", "celsius": [150, 250, 350], "pressures_Pa": {"precursor": 10, "inhibitor": 100, "co-reactant": 100}}, "surfaces": {"W(110)": {"is": "bare W(110)", "work_function_eV": {"r²SCAN+rVV10": 4.99}}, "Si₃N₄": {"is": "amorphous Si₃N₄ with 4.3 NH₂ and 4.3 NH per nm²", "note": "This is one patch of 1.2 nm² of one glass, whose sites differ from each other and from other patches'. Its top has tetrahedra that share an edge, which may be unusually reactive.", "slab's_band_edges_from_the_vacuum_eV": {"r²SCAN+rVV10": {"highest_filled": -4.53, "lowest_empty": -0.76}, "HSE06-D3(BJ)": {"highest_filled": -5.15, "lowest_empty": -0.75}}}}, "precursor_on_the_clean_surfaces": {"W(110)": {"cell": "1.13 nm², 64 atoms before the gas, 3×3 k-points and 510 eV", "whole_molecule": {"held_by": "3 bonds between its Hf and the face's W and 3 bonds between its N and the face's W", "shortest_distances_Å": {"its Hf to the face's W": 2.97, "its N to the face's W": 2.3}, "its_most_stretched_bond": "Hf–N, by 7%", "bader_charge_of_the_bound_molecule_e": -0.37, "binding_energy_eV": {"r²SCAN+rVV10": -4.02, "rev-vdW-DF2": -3.41, "optB88-vdW": -3.36, "spread": "0.66 eV (16%)"}, "vibrations": "calculated", "desorption": {"log10_prefactor_per_second_at_250_C": 23.8, "log10_rate_constant_per_second": {"r²SCAN+rVV10": [-23.7, -14.6, -8.5], "rev-vdW-DF2": [-16.6, -8.8, -3.6], "optB88-vdW": [-15.9, -8.3]}}}, "fastest_reaction_by_r²SCAN+rVV10_at_250_C": {"equation": "Hf(NMe₂)₄ → C₈H₂₃HfN₄* + H*, by C–H scission", "sort": "scission of one of its C–H bonds", "lengths_at_its_top_Å": {"C–H, parting": 1.48}, "bader_charge_of_the_gas's_atoms_at_its_end_e": -1.24, "barrier_eV": {"r²SCAN+rVV10": 0.4, "rev-vdW-DF2": 0.37, "optB88-vdW": 0.44, "spread": "0.07 eV (18%)"}, "top_eV": {"r²SCAN+rVV10": -3.62, "rev-vdW-DF2": -3.04, "optB88-vdW": -2.92, "spread": "0.70 eV (19%)"}, "reaction_energy_eV": {"r²SCAN+rVV10": -4.89, "rev-vdW-DF2": -4.13, "optB88-vdW": -3.96, "spread": "0.93 eV (19%)"}, "vibrations": "calculated", "log10_prefactor_per_second_at_250_C": 13.2}, "log10_rate_of_the_fastest_reaction_per_site_per_second": {"r²SCAN+rVV10": [4.1, 4.1, 4.0], "rev-vdW-DF2": [4.1, 4.1, 4.0], "optB88-vdW": [4.1, 4.1, 4.0], "spread": [0.0, 0.0, 0.0]}, "other_reactions": [{"equation": "Hf(NMe₂)₄ → Hf(NMe₂)₃* + NMe₂*", "doubts": ["Some of these results are doubtful; see the notes after them."], "r²SCAN+rVV10": {"top_eV": -3.58, "reaction_energy_eV": -4.24}, "notes_on_the_results": {"doubts": ["At 250 °C its product mostly falls back.", "One of its bonds parts where no saddle was located, so its saddle is that of another stage."]}}]}, "Si₃N₄": {"cell": "1.16 nm², 105 atoms before the gas, 1×1 k-points and 510 eV", "doubts": ["Some of these results are doubtful; see the notes after them."], "whole_molecule": {"held_by": "1 bond between its N and the face's Si and 2 bonds between its Hf and the face's N", "shortest_distances_Å": {"its N to the face's Si": 1.94, "its Hf to the face's N": 2.43}, "its_most_stretched_bond": "Hf–N, by 20%", "bader_charge_of_the_bound_molecule_e": -0.08, "binding_energy_eV": {"r²SCAN+rVV10": -1.25, "rev-vdW-DF2": -0.98, "optB88-vdW": -1.29, "HSE06-D3(BJ)": -1.34, "ωB97M-V": -1.46, "spread": "0.48 eV (38%)"}, "vibrations": "calculated", "desorption": {"log10_prefactor_per_second_at_250_C": 23.6, "log10_rate_constant_per_second": {"r²SCAN+rVV10": [10.5, 13.0, "at once"], "rev-vdW-DF2": ["at once", "at once", "at once"], "optB88-vdW": [9.9, 12.6, "at once"], "HSE06-D3(BJ)": [9.3, 12.1, "at once"], "ωB97M-V": [7.9, 10.9, 13.0]}}}, "fastest_reaction_by_r²SCAN+rVV10_at_250_C": {"equation": "N–H* + Hf(NMe₂)₄ → N–Hf(NMe₂)₃* + HNMe₂", "doubts": ["Some of these results are doubtful; see the notes after them."], "sort": "exchange of its NMe₂ with the face's N–H", "lengths_at_its_top_Å": {"N–H, parting": 1.32, "H–N, forming": 1.27, "Hf–N, forming": 2.56}, "barrier_eV": {"r²SCAN+rVV10": 0.34, "rev-vdW-DF2": 0.35, "optB88-vdW": 0.35, "HSE06-D3(BJ)": 0.41, "ωB97M-V": 0.47, "spread": "0.13 eV (38%)"}, "top_eV": {"r²SCAN+rVV10": -0.91, "rev-vdW-DF2": -0.63, "optB88-vdW": -0.94, "ωB97M-V": -0.99}, "reaction_energy_with_the_by_product_in_the_gas_eV": {"r²SCAN+rVV10": -0.33, "rev-vdW-DF2": -0.21, "optB88-vdW": -0.4, "HSE06-D3(BJ)": -0.52, "ωB97M-V": -0.39, "spread": "0.31 eV (94%)"}, "the_same_with_the_product_settled_to_a_lower_form_which_the_rates_do_not_use_eV": {"r²SCAN+rVV10": -1.11, "rev-vdW-DF2": -0.92, "optB88-vdW": -1.14, "HSE06-D3(BJ)": -1.28, "ωB97M-V": -1.27, "spread": "0.36 eV (32%)"}, "desorption_barrier_of_the_by_product_eV": {"r²SCAN+rVV10": 0.65, "rev-vdW-DF2": 0.51, "optB88-vdW": 0.64, "HSE06-D3(BJ)": 0.53, "ωB97M-V": 0.73, "spread": "0.22 eV (34%)"}, "vibrations": "calculated", "log10_prefactor_per_second_at_250_C": 13.1, "notes_on_the_results": {"doubts": ["A neighbouring proton served, and at the path's end its group hasn't got the reacting group's own in return.", "On its path the molecule comes near its periodic image, so the values include that contact."]}}, "log10_rate_of_the_fastest_reaction_per_site_per_second": {"r²SCAN+rVV10": [3.3, 1.8, 0.5], "rev-vdW-DF2": [0.6, -0.8, -1.7], "optB88-vdW": [3.8, 2.1, 0.8], "HSE06-D3(BJ)": [3.8, 2.1, 0.7], "ωB97M-V": [3.9, 2.6, 1.1], "spread": [3.3, 3.4, 2.8]}, "other_reactions": [{"equation": "Hf(NMe₂)₄ → HfC₈H₂₄N₄*, with new covalent bonds, with further changes of bonds", "doubts": ["Some of these results are doubtful; see the notes after them."], "r²SCAN+rVV10": {"top_eV": 0.07, "reaction_energy_eV": -2.14}, "notes_on_the_results": {"doubts": ["Bonds other than its own changed too, and the energies include that.", "Its reaction energy is that of a lower form of the product, to which no way was calculated."]}}], "notes_on_the_results": {"doubts": ["The bound molecule has a bond far longer than in the gas (Hf–N, by 20%), so it's only loosely called whole."]}}}, "inhibitor_on_the_clean_surfaces": {"W(110)": {"cell": "1.13 nm², 64 atoms before the gas, 3×3 k-points and 540 eV", "whole_molecule": {"held_by": "2 bonds between its O and the face's W and 4 bonds between its C and the face's W", "shortest_distances_Å": {"its O to the face's W": 2.07, "its C to the face's W": 2.24}, "its_most_stretched_bond": "C–O, by 20%", "bader_charge_of_the_bound_molecule_e": -1.05, "binding_energy_eV": {"r²SCAN+rVV10": -2.76, "rev-vdW-DF2": -2.35, "optB88-vdW": -2.26, "spread": "0.50 eV (18%)"}, "vibrations": "calculated", "desorption": {"log10_prefactor_per_second_at_250_C": 18.8, "log10_rate_constant_per_second": {"r²SCAN+rVV10": [-13.9, -7.7, -3.4], "rev-vdW-DF2": [-9.1, -3.8, -0.2], "optB88-vdW": [-8.0, -2.9, 0.6], "spread": [5.9, 4.8, 4.0]}}}, "fastest_reaction_by_r²SCAN+rVV10_at_250_C": {"equation": "butanal → C₄H₇O* + H*, by C–H scission", "doubts": ["Some of these results are doubtful; see the notes after them."], "sort": "scission of one of its C–H bonds", "lengths_at_its_top_Å": {"C–H, parting": 1.56}, "bader_charge_of_the_gas's_atoms_at_its_end_e": -1.64, "barrier_eV": {"r²SCAN+rVV10": 0.34, "rev-vdW-DF2": 0.33, "optB88-vdW": 0.36, "spread": "0.03 eV (9%)"}, "vibrations": "calculated", "log10_prefactor_per_second_at_250_C": 13.2, "notes_on_the_results": {"doubts": ["By r²SCAN+rVV10 at 250 °C its H could return within a second, so its rate holds only if that H is carried off.", "Its reaction energy is that of a lower form of the product, to which no way was calculated."]}}, "log10_rate_of_the_fastest_reaction_per_site_per_second": {"r²SCAN+rVV10": [5.5, 5.4, 5.4], "rev-vdW-DF2": [5.5, 5.4, 5.4], "optB88-vdW": [5.5, 5.4, 5.4], "spread": [0.0, 0.0, 0.0]}}, "Si₃N₄": {"cell": "1.16 nm², 105 atoms before the gas, 1×1 k-points and 540 eV", "whole_molecule": {"held_by": "1 hydrogen bond between its O and the face's H", "shortest_distances_Å": {"its O to the face's H": 2.05}, "bader_charge_of_the_bound_molecule_e": -0.04, "binding_energy_eV": {"r²SCAN+rVV10": -0.71, "rev-vdW-DF2": -0.63, "optB88-vdW": -0.8, "HSE06-D3(BJ)": -0.74, "ωB97M-V": -0.75, "spread": "0.17 eV (24%)"}, "vibrations": "calculated", "desorption": {"log10_prefactor_per_second_at_250_C": 17.0, "log10_rate_constant_per_second": {"r²SCAN+rVV10": [9.8, 11.2, 12.1], "rev-vdW-DF2": [10.9, 12.0, 12.8], "optB88-vdW": [8.8, 10.4, 11.4], "HSE06-D3(BJ)": [9.5, 11.0, 11.9], "ωB97M-V": [9.4, 10.9, 11.8], "spread": [2.1, 1.6, 1.4]}}}, "fastest_reaction_by_r²SCAN+rVV10_at_250_C": {"equation": "butanal → C₄H₈O*, with new covalent bonds", "sort": "a reaction in which the face's Si–N bond parts", "lengths_at_its_top_Å": {"Si–N, parting": 1.89, "O–Si, forming": 2.53, "C–N, forming": 1.55}, "bader_charge_of_the_gas's_atoms_at_its_end_e": -0.49, "barrier_eV": {"r²SCAN+rVV10": 0.79, "rev-vdW-DF2": 0.74, "optB88-vdW": 0.89, "HSE06-D3(BJ)": 0.79, "ωB97M-V": 0.89, "spread": "0.15 eV (19%)"}, "vibrations": "calculated", "log10_prefactor_per_second_at_250_C": 11.2}, "log10_rate_of_the_fastest_reaction_per_site_per_second": {"r²SCAN+rVV10": [-2.8, -2.4, -2.2], "rev-vdW-DF2": [-2.7, -3.0], "optB88-vdW": [-2.9, -2.5, -2.5], "HSE06-D3(BJ)": [-2.5, -2.1, -2.0], "ωB97M-V": [-3.5, -2.9, -2.6]}, "other_reactions": [{"equation": "N–H* + butanal → N–(butanal·H)* (one of its paths)", "doubts": ["Some of these results are doubtful; see the notes after them."], "notes_on_the_results": {"doubts": ["At 250 °C its product mostly falls back.", "A neighbouring proton served, and at the path's end its group hasn't got the reacting group's own in return.", "Its reaction energy is that of a lower form of the product, to which no way was calculated."]}}, {"equation": "N–H* + butanal → N–(butanal·H)* (one of its paths)", "doubts": ["Some of these results are doubtful; see the notes after them."], "notes_on_the_results": {"doubts": ["Its reaction energy is that of a lower form of the product, to which no way was calculated."]}}, {"equation": "NH₂* + butanal → N=C₄H₈* + H₂O"}]}}, "inhibitor_layers": {"W(110)": {"form": "a layer of C₄H₇O from butanal, held by O–W and C–W bonds (butanal → C₄H₇O* + ½ H₂)", "height_Å": 5.2, "bonds_to_the_face": {"C–W": {"mean_Å": 2.38}, "O–W": {"for_each_molecule": 1.5, "mean_Å": 2.09}}, "share_of_the_face_hidden_from_above": 0.92, "widest_opening_with_one_missing_Å": 2.7, "energy_of_adding_the_first_eV": {"r²SCAN+rVV10": -2.32, "rev-vdW-DF2": -2.05, "optB88-vdW": -1.98, "spread": "0.34 eV (15%)"}, "loss_by_H₂O": {"equation": "C₄H₇O* + H₂O → butanal + OH*", "doubts": ["Some of these results are doubtful; see the notes after them."], "top_eV": {"r²SCAN+rVV10": 0.64, "rev-vdW-DF2": 0.76, "optB88-vdW": 0.74, "spread": "0.12 eV (19%)"}, "reaction_energy_with_the_by_product_in_the_gas_eV": {"r²SCAN+rVV10": 1.0, "rev-vdW-DF2": 0.95, "optB88-vdW": 0.92, "spread": "0.08 eV (8%)"}, "vibrations": "calculated", "log10_rate_per_molecule_per_second": {"r²SCAN+rVV10": [-6.5, -5.0], "rev-vdW-DF2": [-7.9, -6.1, -4.9], "optB88-vdW": [-7.7, -4.8]}, "notes_on_the_results": {"doubts": ["A stretch of its way has no located saddle, and a higher one may lie there.", "The layer is crowded, in that its weakest molecule gains 0.4 eV less than a lone one in r²SCAN+rVV10. Any one molecule's loss can relieve that, so a fast loss may only thin the layer."]}}}, "Si₃N₄": {"doubts": ["Some of these results are doubtful; see the notes after them."], "height_Å": 5.4, "bonds_to_the_face": {"C–N": {"mean_Å": 1.43}, "O–Si": {"mean_Å": 1.67}}, "face's_protons_left_in_the_cell": {"N–H": 15}, "energy_of_adding_the_first_eV": {"r²SCAN+rVV10": -1.64, "rev-vdW-DF2": -1.47, "optB88-vdW": -1.55, "HSE06-D3(BJ)": -1.67, "ωB97M-V": -1.63, "spread": "0.20 eV (12%)"}, "notes_on_the_results": {"doubts": ["By r²SCAN+rVV10 this form wouldn't be taken up in 100 s at 100 Pa and then stay for a second, between 100 and 300 °C, so the layer may not form.", "The layer that we call full hides 18% of the face, not counting the face's own groups, and has an opening 9.6 Å wide. One more molecule can be added, and only our criterion on its energy stops the layer there."]}}}, "precursor_on_a_full_layer": {"W(110)": {"cell": "1.48 nm², with 156 atoms in the slab and its layer, 2×2 k-points and a cutoff of 540 eV", "whole_molecule": {"held_by": "no bond or hydrogen bond, going by distances", "shortest_distances_Å": {"its H to an inhibitor's O": 2.33}, "height_of_its_Hf_above_the_undisturbed_layer's_highest_heavy_atom_Å": 2.5, "bader_charge_of_the_bound_molecule_e": 0.03, "binding_energy_eV": {"r²SCAN+rVV10": -0.71, "rev-vdW-DF2": -0.57, "optB88-vdW": -0.91, "spread": "0.34 eV (48%)"}, "vibrations": "estimated", "desorption": {"log10_rate_constant_per_second": {"r²SCAN+rVV10": [11.9, "at once", "at once"], "rev-vdW-DF2": ["at once", "at once", "at once"], "optB88-vdW": [9.6, 11.4, 12.7]}}}, "fastest_reaction_by_r²SCAN+rVV10_at_250_C": {"equation": "Hf(NMe₂)₄ → C₈H₂₃HfN₄* + H*, by C–H scission", "doubts": ["Some of these results are doubtful; see the notes after them."], "sort": "scission of one of its C–H bonds", "lengths_at_its_top_Å": {"C–H, parting": 1.7}, "barrier_eV": {"r²SCAN+rVV10": 1.41, "rev-vdW-DF2": 1.43, "optB88-vdW": 1.46, "spread": "0.05 eV (4%)"}, "top_eV": {"r²SCAN+rVV10": 0.7, "rev-vdW-DF2": 0.86, "optB88-vdW": 0.55, "spread": "0.31 eV (44%)"}, "reaction_energy_eV": {"r²SCAN+rVV10": -0.09, "rev-vdW-DF2": 0.08, "optB88-vdW": -0.21, "spread": "0.29 eV"}, "vibrations": "estimated", "log10_prefactor_per_second_at_250_C": 10.6, "notes_on_the_results": {"doubts": ["By r²SCAN+rVV10 at 250 °C its H could return within a second, so its rate holds only if that H is carried off.", "Its saddle wasn't followed down to the reactants and the products.", "Its product has a HfC₈H₂₃N₄ with no bond to the face or the layer. Whether that would stay wasn't calculated."]}}, "log10_rate_of_the_fastest_reaction_per_site_per_second": {"r²SCAN+rVV10": [-11.7, -10.4, -9.5], "rev-vdW-DF2": [-13.6, -11.9, -10.8], "optB88-vdW": [-10.0, -9.0, -8.3], "spread": [3.6, 2.9, 2.5]}, "other_reactions": [{"equation": "Hf(NMe₂)₄ → Hf(NMe₂)₃* + NMe₂*", "doubts": ["Its way in between the inhibitors wasn't followed all the way from the gas, and may have a higher point.", "Some of these results are doubtful; see the notes after them."], "r²SCAN+rVV10": {"top_eV": 2.38, "reaction_energy_eV": 0.44}, "notes_on_the_results": {"doubts": ["The search moved inhibitors by up to 3.6 Å across the face, and the energies include that. No barrier to those moves was calculated, so the layer may block more than this shows."]}}]}, "Si₃N₄": {"note": "These take the layer as given, though r²SCAN+rVV10 doesn't show it to stay at 150 or 250 or 350 °C.", "cell": "1.16 nm², with 118 atoms in the slab and its layer, 1×1 k-points and a cutoff of 540 eV", "not_searched": ["The clean face's reaction Hf(NMe₂)₄ → HfC₈H₂₄N₄*, with new covalent bonds, with further changes of bonds wasn't searched here."], "whole_molecule": {"held_by": "bonding of its Hf to the face's N and hydrogen bonding of its N to the face's H", "shortest_distances_Å": {"its N to the face's H": 1.98, "its Hf to the face's N": 2.42}, "height_of_its_Hf_above_the_undisturbed_layer's_highest_heavy_atom_Å": -2.6, "bader_charge_of_the_bound_molecule_e": -0.05, "binding_energy_eV": {"r²SCAN+rVV10": -1.19, "rev-vdW-DF2": -0.85, "optB88-vdW": -1.28, "HSE06-D3(BJ)": -1.21, "spread": "0.43 eV (36%)"}, "vibrations": "estimated", "desorption": {"log10_rate_constant_per_second": {"r²SCAN+rVV10": [10.5, "at once", "at once"], "rev-vdW-DF2": ["at once", "at once", "at once"], "optB88-vdW": [9.5, 12.3, "at once"], "HSE06-D3(BJ)": [10.4, 13.0, "at once"]}}}, "fastest_reaction_by_r²SCAN+rVV10_at_250_C": {"equation": "N–H* + Hf(NMe₂)₄ → N–Hf(NMe₂)₃* + HNMe₂", "sort": "exchange of its NMe₂ with the face's N–H", "lengths_at_its_top_Å": {"N–H, parting": 1.31, "H–N, forming": 1.29, "Hf–N, forming": 2.52}, "barrier_eV": {"rev-vdW-DF2": 0.25, "optB88-vdW": 0.28, "HSE06-D3(BJ)": 0.29}, "top_eV": {"rev-vdW-DF2": -0.6, "optB88-vdW": -1.0, "HSE06-D3(BJ)": -0.92}, "reaction_energy_with_the_by_product_in_the_gas_eV": {"r²SCAN+rVV10": -1.0, "rev-vdW-DF2": -0.8, "optB88-vdW": -1.08}, "vibrations": "calculated and estimated", "log10_prefactor_per_second_at_250_C": 12.6}, "log10_rate_of_the_fastest_reaction_per_site_per_second": {"r²SCAN+rVV10": [-0.1], "rev-vdW-DF2": [-0.5, -1.9, -2.7], "optB88-vdW": [3.8, 1.9, 0.4], "HSE06-D3(BJ)": [-0.2]}, "other_reactions": [{"equation": "N–[C₄H₈O]* + Hf(NMe₂)₄ → N–Hf(NMe₂)₃* + [C₄H₈O]NMe₂*, where the inhibitor's group is in square brackets", "r²SCAN+rVV10": {"top_eV": 1.19, "reaction_energy_eV": -0.34}}]}}, "precursor_on_a_layer_with_one_molecule_missing": {"W(110)": {"cell": "1.48 nm², with 144 atoms in the slab and its layer, 2×2 k-points and a cutoff of 540 eV", "whole_molecule": {"held_by": "no bond or hydrogen bond, going by distances", "shortest_distances_Å": {"its H to the face's W": 2.32}, "height_of_its_Hf_above_the_undisturbed_layer's_highest_heavy_atom_Å": 1.0, "bader_charge_of_the_bound_molecule_e": 0.08, "binding_energy_eV": {"r²SCAN+rVV10": -1.18, "optB88-vdW": -1.3}, "vibrations": "estimated", "desorption": {"log10_prefactor_per_second_at_250_C": 19.1, "log10_rate_constant_per_second": {"r²SCAN+rVV10": [6.4, 8.8, 10.5], "rev-vdW-DF2": [9.3, 11.2, 12.4], "optB88-vdW": [5.0, 7.7, 9.5], "spread": [4.3, 3.5, 2.9]}}}, "fastest_reaction_by_r²SCAN+rVV10_at_250_C": {"equation": "Hf(NMe₂)₄ → C₈H₂₃HfN₄* + H*, by C–H scission", "doubts": ["Some of these results are doubtful; see the notes after them."], "sort": "scission of one of its C–H bonds", "lengths_at_its_top_Å": {"C–H, parting": 1.58}, "barrier_eV": {"r²SCAN+rVV10": 0.73, "rev-vdW-DF2": 0.74, "optB88-vdW": 0.92, "spread": "0.19 eV (26%)"}, "top_eV": {"r²SCAN+rVV10": -0.45, "rev-vdW-DF2": -0.2, "optB88-vdW": -0.38, "spread": "0.25 eV (56%)"}, "vibrations": "estimated", "log10_prefactor_per_second_at_250_C": 11.3, "notes_on_the_results": {"doubts": ["By r²SCAN+rVV10 at 250 °C its H could return within a second, so its rate holds only if that H is carried off."]}}, "log10_rate_of_the_fastest_reaction_per_site_per_second": {"r²SCAN+rVV10": [2.7, 1.4, 0.6], "rev-vdW-DF2": [-0.3, -1.1, -1.5], "optB88-vdW": [1.8, 0.7, 0.0], "spread": [3.0, 2.5, 2.1]}, "other_reactions": [{"equation": "Hf(NMe₂)₄ → Hf(NMe₂)₃* + NMe₂*", "r²SCAN+rVV10": {"top_eV": -0.85}, "notes_on_the_results": {"doubts": ["At 250 °C its product mostly falls back."]}}, {"equation": "[C₄H₇O]* + Hf(NMe₂)₄ → NMe₂* + [C₄H₇O]Hf(NMe₂)₃*, where the inhibitor's group is in square brackets"}]}, "Si₃N₄": "The cell holds one molecule, so this is the clean surface."}, "comparison": {"about": "These are calculated steps on ideal slabs, and no forecast of whether or where a film grows, even where the methods agree. A rule that we built on such steps called 22 of 50 published cases of selective deposition rightly (44%), where always saying “no selectivity” gets 25. What follows comes from the same states as the rates above. The precursor's uptake is how often an empty site gains it for at least a second. Where the bound molecule stays that long, every collision is assumed to count, less any that a calculated saddle before that state turns back. Otherwise it's the collisions times the chance of its likeliest reaction that leaves its central atom there. It has a range where a product can fall back or carry that atom off, or where the whole molecule, if it ignored its neighbours, would fill most sites but leaves within a second, as the further step that uses that state up takes a second or no time. Where r²SCAN+rVV10 has a by-product leave within that second, its calculated exit is the further step, and gives no range. By our own criterion the inhibitor stays where a lone molecule takes the layer's form within 100 s at 100 Pa, and then can't return to the gas within a second. A form that loses an H to a metal, or an acidic one to a bare metallic nitride's N or a metal's adsorbed O (whose hop to the metal is assumed), stays instead unless it's over 0.2 eV uphill in free energy, with that H adsorbed or gone as H₂ at 0.1 Pa, and always where we lack the H's energy. The layer is then taken to be complete, unless heat removes one of its molecules, or takes one over the top of a scission on a metal (other than a β hydrogen's), within a second, which may only thin it, and the precursor then has no rate. Nor has it where a form that wouldn't last crosses such a top, or loses one of two fragments other than H, sooner than it returns to the gas. Otherwise, where no form stays the surface is taken to be clean, though a few molecules may still break there, and where only another form does, whose layer wasn't calculated, the precursor has no rate. A layer is full by our own cut-off on what a further molecule gains, and a missing molecule's site is as it was before the inhibitor came. Further bonds, cross-links and reactions of a molecule's leftover ligands are left out, and only a few sorts of loss were searched. A form that has given off a by-product is assumed not to return, though on a hydroxylated oxide it might, by taking a neighbouring OH's proton.", "the_inhibitor's_fate": {"W(110)": {"note": "These leave out its decomposition, which has no calculated rate.", "r²SCAN+rVV10": ["stays unless it decomposes", "stays unless it decomposes", "stays unless it decomposes"], "rev-vdW-DF2": ["stays unless it decomposes", "stays unless it decomposes", "stays unless it decomposes"], "optB88-vdW": ["stays unless it decomposes", "stays unless it decomposes", "stays unless it decomposes"]}, "Si₃N₄": {"note": "These leave out its decomposition, which has no calculated rate.", "r²SCAN+rVV10": ["reacts too slowly to stay", "reacts too slowly to stay", "reacts too slowly to stay"], "rev-vdW-DF2": ["reacts too slowly to stay", "reacts too slowly to stay", "doesn't stay"], "optB88-vdW": ["reacts too slowly to stay", "reacts too slowly to stay", "doesn't stay"], "HSE06-D3(BJ)": ["reacts too slowly to stay", "reacts too slowly to stay", "stays"], "ωB97M-V": ["reacts too slowly to stay", "reacts too slowly to stay", "reacts too slowly to stay"]}}, "log10_of_the_precursor's_uptake_on_W(110)_over_that_on_Si₃N₄": {"without the inhibitor": {"r²SCAN+rVV10": [0.8, 2.3, 3.5], "rev-vdW-DF2": [3.5, 4.9, 5.8], "optB88-vdW": [0.3, 1.9, 3.3], "spread": [3.0, 2.5]}}, "at_250_C": {"the inhibitor": "By r²SCAN+rVV10, on W(110) the inhibitor stays unless it decomposes, and on Si₃N₄ it reacts too slowly to stay. On W(110) no rate is given for the layer's loss by heat. On Si₃N₄ the inhibitor would react in about 10^2.4 s, so a longer dose or a slightly lower barrier would leave some of it.", "without the inhibitor": "By r²SCAN+rVV10, on W(110) the precursor binds by 4.0 eV and stays, and is assumed to be taken up at every collision, which is an upper limit, as any barrier on its way in is left out. On Si₃N₄ the precursor is taken up by reacting (N–H* + Hf(NMe₂)₄ → N–Hf(NMe₂)₃* + HNMe₂), at about 10^2 s⁻¹. Its calculated uptake is at least tenfold faster on W(110) by all 3 methods. It's over 1 s⁻¹ on both by r²SCAN+rVV10 and optB88-vdW."}}, "run_times": {"about": "Measured hours of all the calculations that this pair draws on, most of which other records share. A card is a GPU.", "programs": ["dft", "dft", "PET-MAD-S 1.6.0", "simple-dftd3 1.7"], "r²SCAN+rVV10": {"core_hours": 1104.32}, "rev-vdW-DF2": {"core_hours": 119.89}, "optB88-vdW": {"core_hours": 123.61}, "HSE06-D3(BJ)": {"core_hours": 0.98, "card_hours": 0.17}, "ωB97M-V": {"core_hours": 11.69, "card_hours": 0.25}, "searches, and other runs": {"core_hours": 546.7, "card_hours": 0.29}}}